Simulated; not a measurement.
{"formula": "Mg2Si2As3P", "space_group": "C2", "property": "spin–orbit splittings at the band edges", "method": {"name": "r²SCAN with spin–orbit coupling", "program": "dft", "known_error": "In our tests on 11 semiconductors with no atom heavier than tellurium, r²SCAN's split-off energies were typically 5% under the measured ones (in Carrier and Wei, arXiv:cond-mat/0403409), while its gaps are usually too narrow, and its spin splittings have had only one test against measurement (Sakano et al., arXiv:1205.3005)."}, "notes": ["The bands, and so the gap, were made self-consistent with spin–orbit coupling, with no atom moved.", "The remaining notes are on the crystal's structure and ground state.", "The gap in r²SCAN is typically 20 to 30% too narrow, by our tests."], "structure": {"cell": {"a": 12.021, "b": 5.885, "c": 5.848, "beta": 118.53}, "sites": [["Mg", "4c", 0.1212, 0, 0.8647], ["Si", "4c", 0.123, 0.4879, 0.3785], ["As", "2a", 0, 0.7033, 0], ["As", "4c", 0.2501, 0.741, 0.715], ["P", "2b", 0, 0.2852, 0.5]], "relaxed_in": "r²SCAN", "starting_structure": "a calculated one from the Open Quantum Materials Database"}, "values": {"r²SCAN_gap_without_the_coupling_eV": 1.53, "r²SCAN_gap_with_the_coupling_eV": 1.5, "valence_top_at": "Γ", "conduction_bottom_at": "Γ", "valence_split_off_energy_eV": 0.23, "valence_spin_splitting_meV": 4, "valence_spin_splitting_coefficient_α_eV_Å": 0.16, "conduction_spin_splitting_meV": 0, "conduction_spin_splitting_coefficient_α_eV_Å": "under 0.05"}, "ground_state": {"method": "r²SCAN", "program": "dft", "energy_above_hull_meV_per_atom": 2, "magnetic_order": "none"}, "notes_on_the_results": {"notes": ["Without the coupling, the valence edge at Γ has three levels within 292 meV. With it, the second pair of levels there lies 241 meV lower than the first, and the third 424 meV lower. That fits one threefold level which the crystal field has split, with a split-off energy of 230 meV, though the levels' orbitals weren't examined.", "Without the coupling, the conduction edge isn't a threefold level that lies clear of the other bands, so it gets no split-off energy.", "Spins at the valence edge: the band's two branches lie 3.7 meV apart. The edge lies 0.011 Å⁻¹ from Γ, where time reversal makes them meet, and under 1 meV higher than the band there. Near Γ they part by 2αk, with a linear coefficient α of 0.16 eV Å across [3 0 1] and next to nothing along it. The spins turn the opposite way to k as k goes round the point, in Dresselhaus's pattern. Their component along any one axis makes up at most 56% of their squared length, with each direction of k weighted by its splitting squared.", "Spins at the conduction edge: the band's two branches lie within 1 meV of each other. Near Γ they have no splitting that is linear in k, or one with a coefficient under 0.05 eV Å."]}, "run_times": {"this_property": ["r²SCAN+SOC single point with band energies (8 atoms, 60 k-points, with a search for the band edges): 87 s on 16 vCPUs (AMD EPYC)."]}}